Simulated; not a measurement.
{"formula": "LaYPdAg", "space_group": "Amm2", "property": "plasma frequency and Fermi velocity", "method": {"name": "r²SCAN", "program": "The DFT code and BoltzTraP2 26.3.1", "known_error": "In our tests on 28 metals, its plasma frequencies missed the measured ones by 13% in the median and were mostly too high, most of all in the magnets Fe and FeSn, at 1.7 and 2.6 times the measured."}, "notes": ["BoltzTraP2 interpolated the bands from 335 irreducible k-points. The sums over the Fermi surface are at 300 K, without spin–orbit coupling. The plasma frequency is Drude's, unscreened. All electrons are taken to have one mean free path λ, which isn't calculated. Correlations that make electrons heavier are left out."], "values": {"plasma_frequency_eV": 3.8, "rms_fermi_velocity_1e5_m_per_s": 4.6, "resistivity_times_mean_free_path_1e-16_ohm_m2": 16.5, "lowest_plasma_frequency_eV": 3.14, "highest_plasma_frequency_eV": 4.09, "resistivity_times_mean_free_path_along_best_axis_1e-16_ohm_m2": 14.1, "resistivity_times_mean_free_path_along_worst_axis_1e-16_ohm_m2": 22.5}, "structure": {"cell": {"a": 4.825, "b": 3.91, "c": 10.739}, "sites": [["La", "2a", 0, 0, 0], ["Y", "2b", 0.5, 0, 0.2768], ["Pd", "2a", 0, 0, 0.7251], ["Ag", "2b", 0.5, 0, 0.5634]], "relaxed_in": "r²SCAN", "starting_structure": "a calculated one from the Alexandria database"}, "ground_state": {"method": "r²SCAN", "program": "dft", "energy_above_hull_meV_per_atom": 44, "magnetic_order": "none"}, "notes_on_the_results": {"notes": ["The plasma frequency is 4.09 eV along a, 4.08 along b and 3.14 along c, with a root mean square of 3.80. On their own k-mesh, these sums have 0.66 states per eV and atom at the Fermi level.", "The resistivity times λ is 14.1 × 10⁻¹⁶ Ω m² along a, 15.0 along b and 22.5 along c, with a harmonic mean of 16.5."]}, "run_times": {"this_property": ["r²SCAN single point with band energies, 3 runs (4 atoms, 480 k-points): from 22 s (bands at 136 k-points) to 34 s (bands at 320 k-points) on 4 vCPUs (AMD EPYC), summing to 82 s.", "BoltzTraP2, band interpolation and Boltzmann transport, 2 runs (4 atoms, 3 bands): 5 s (136 irreducible k-points) and 6 s (335 irreducible k-points) on 4 vCPUs (AMD EPYC).", "Together these used 6.2 vCPU-minutes."]}}